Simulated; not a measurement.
{"formula": "Ba2MgAu3In4", "space_group": "P-4m2", "property": "optical response and colour of a metal", "method": {"name": "r²SCAN", "program": "dft", "known_error": "In our tests on 21 metals, its reflectance near 633 nm missed the measured one by 4 percentage points in the median, but by 19 to 28 in copper, TiN and AuAl₂, and in an earlier test by 38 in VN."}, "notes": ["The spectrum is that of independent particles, without local fields or spin–orbit coupling. The free electrons' damping isn't calculated, but taken as 0.1 eV. The transitions between bands are smeared by 0.1 eV, and their lifetimes, which would smooth peaks and dips, are left out.", "A reflectance is a flat surface's at normal incidence, and the colour is that of its mirror reflection in daylight. They and ε are means over polarisations. The film is free-standing and has that mean ε, and the sunlight is AM1.5G. The sphere is far smaller than the wavelength, and a value for a range is a mean over photon energy.", "r²SCAN puts the filled d bands of Au too high, so any transitions from them begin too low, in a true metal by some tenths of an eV.", "The lowest plasmon is taken as the first energy at which ε₁ rises through zero with an ε₂ under 2, or under 5 if that zero is sharp. The strongest peak of energy loss can lie far higher. Over 8 eV ε₁ often grazes zero, so the plasmon can be many eV wide, and another zero could have counted. Its energy hasn't been tested against measurement."], "values": {"unscreened_plasma_energy_of_free_electrons_eV": 4.56, "least_unscreened_plasma_energy_over_polarisations_eV": 3.89, "polarisation_of_plasmon_and_onset": "across c", "lowest_plasmon_eV": 10.18, "interband_onset_eV": null, "reflectance_percent": {"450 nm": 47, "550 nm": 58, "633 nm": 63, "650 nm": 62}, "permittivity_at_633_nm": {"ε1": -8.6, "ε2": 16}, "interband_ε2": {"0.5 eV": 54, "0.75 eV": 27, "1 eV": 25, "1.25 eV": 18, "1.5 eV": 18, "2 eV": 15, "3 eV": 9.5, "5 eV": 5.2}, "plasmonic_quality_−ε1/ε2_at_633_nm": 0.53, "colour_CIELAB": {"L*": 81, "a*": 3, "b*": 11, "C*": 11}, "sunlight_absorbed_by_an_opaque_piece_percent": 38, "daylight_through_a_10_nm_film_percent": 36, "width_of_hyperbolic_range_eV": 0.0, "absorption_of_a_small_sphere_in_water_um2_per_um3": {"400 to 700 nm": 24, "700 to 1350 nm": 6.5}, "mean_interband_ε2_from_800_to_2500_nm": 25}, "structure": {"cell": {"a": 4.746, "c": 11.896}, "sites": [["Ba", "2g", 0, 0.5, 0.2538], ["Mg", "1a", 0, 0, 0], ["Au", "1b", 0.5, 0.5, 0], ["Au", "2g", 0, 0.5, 0.6307], ["In", "1c", 0.5, 0.5, 0.5], ["In", "1d", 0, 0, 0.5], ["In", "2g", 0, 0.5, 0.8652]], "relaxed_in": "r²SCAN", "starting_structure": "a calculated one from the Alexandria database"}, "ground_state": {"method": "r²SCAN", "program": "dft", "energy_above_hull_meV_per_atom": 65, "magnetic_order": "none"}, "notes_on_the_results": {"notes": ["The free electrons' plasma energy is 4.56 eV (4.9 across c and 3.9 along c). The plasmon is given for light polarised across c, where the crystal conducts best. With the transitions between bands, the lowest plasmon lies at 10.18 eV, where that polarisation's ε₁ rises through zero and ε₂, with the free electrons' part, is 1.1.", "For light polarised across c, the ε₂ of the transitions between bands is already over 1 at 0.3 eV, the lowest energy that is looked at, so no onset is given. A clear window, in which it stays under 1 just above the plasmon, is looked for only where the plasmon lies under 5 eV.", "The absorption of a small sphere of it in water has no strong, clear peak between 0.5 and 5 eV, but rises to 96 μm² per μm³ by 5 eV. The sphere's plasmon needs ε₁ near −3.5 and a small ε₂.", "From 3.20 eV to 3.27 eV, ε₁ is negative for one polarisation and positive for another. But to count as hyperbolic it has to be larger in size than ε₂ in both, and no such range is 0.05 eV wide. Within that stretch it comes nearest at 3.24 eV, where ε is −3.6 + 8.0i across c and 0.15 + 9.7i along c."]}, "run_times": {"this_property": ["r²SCAN single point with independent-particle optics (10 atoms, 256 k-points, 128-point k-mesh for the optics, 157 bands, k·p interpolation between the k-points): 2.0 min on 4 vCPUs (AMD EPYC)."]}}